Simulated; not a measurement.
{"formula": "TiPt", "space_group": "Pmma", "property": "relaxed structure and ground state", "method": {"name": "OFR2", "program": "VASP 6.6.1", "in_general": "The crystal is relaxed with density functional theory in VASP, a plane-wave PAW code, using OFR2, a meta-GGA functional that takes the density's Laplacian in place of the orbitals' kinetic energy, with spin. DFT starts from a learned potential's guess (PET-MAD or PET-OMat) where that lies near the starting structure, and from the starting structure too where the guess goes far. A few collinear magnetic orders are tried wherever a moment survives, and the relaxation keeps the starting symmetry unless such an order lowers it. All this is at 0 K, for perfectly ordered crystals, without zero-point energy, spin–orbit coupling, a Hubbard U or long-range dispersion forces. VASP gives the energies, forces and stresses, and our own optimiser moves the atoms and the cell, with the stress corrected for the finite cutoff. In our tests 14 of 17 magnets with up to four atoms gave a result, for 4 to 38 core-hours each, and most larger ones hadn't after three hours on 16 CPUs. Its stress missed its energy's slope by enough to move the volumes of elemental H, Mn and Fe by 4 to 5%, and its forces on Zr were noisy by up to 0.08 eV/Å. Two elements that it doesn't take here converged in it to energies that seem too low by over 0.1 eV per atom, and a compound could do the same.", "caveats": ["In our tests this functional took one or more elements, which it isn't run on, to energies that seem too low by over 0.1 eV per atom. A compound could do the same."]}, "values": {"volume_Å3_per_atom": 15.21, "density_g_per_cm3": 13.27, "formation_energy_eV_per_atom": -0.973, "band_gap_eV": 0.0, "magnetic_order": "none"}, "structure": {"cell": {"a": 4.59, "b": 2.745, "c": 4.827}, "sites": [["Ti", "2e", 0.25, 0, 0.1987], ["Pt", "2f", 0.25, 0.5, 0.689]], "relaxed_in": "OFR2", "starting_structure": "a calculated one from the Materials Project", "before_relaxation": {"space_group": "Pmma", "cell": {"a": 4.6, "b": 2.768, "c": 4.85}, "sites": [["Ti", "2e", 0.25, 0, 0.1988], ["Pt", "2f", 0.25, 0.5, 0.6878]]}}, "notes_on_the_results": {"notes": ["Relaxed TiPt: space group Pmma, 4 atoms in the primitive cell, 15.21 Å³ per atom, 13.27 g/cm³", "Neighbours: Ti has 8 Pt (4 at 2.73, 2 at 2.74 and 2 at 2.82 Å) and 4 Ti (2 at 2.74 and 2 at 2.99 Å) [anticuboctahedron]. Pt has 8 Ti (4 at 2.73, 2 at 2.74 and 2 at 2.82 Å) and 4 Pt (2 at 2.74 and 2 at 2.93 Å) [anticuboctahedron].", "Formation energy: −0.973 eV per atom, from hcp Ti (space group P6_3/mmc) and fcc Pt (space group Fm-3m).", "Magnetism: no moments. No lower state came from starting with parallel or opposed spins. The relaxation ended with a net 0.09 μB in its cell of 4 atoms, which counts as only a trace, so the final run had no spin.", "Band gap (OFR2): none, so it is a metal. The density of states at the Fermi level, averaged over about 0.1 eV, is 0.92 per eV per atom."]}, "run_times": {"this_calculation": ["VASP, OFR2 single point, 9 runs (light settings): from 54 s (4 atoms, 400 k-points) to 4.6 min (8 atoms, 192 k-points, spin-polarised) on 4 vCPUs, summing to 20 min.", "The learned potential PET-OMat, finite-difference Hessian to precondition DFT's relaxation, 3 runs (4 atoms): 8 to 10 s each on 4 vCPUs (Intel Xeon), summing to 28 s.", "VASP, OFR2 relaxation, 3 runs (4 atoms): from 3.5 min (1,792 k-points, 3 steps) to 17 min (320 k-points, spin-polarised, 4 steps) on 16 vCPUs, summing to 33 min.", "VASP, OFR2 single point with band energies (4 atoms, 672 k-points, bands at 307 k-points): 1.9 min on 16 vCPUs (AMD EPYC).", "Together these used 11 vCPU-hours."]}}